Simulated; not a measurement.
{"material": "amorphous SiO₂/largely crystalline HfO₂ with an oxide layer of 75% Ti and 25% Te", "family": "dipole layers between amorphous silica and largely crystalline hafnia", "design": {"dopant": "Ti", "codopant": "Te", "share": 25}, "added_cations_1e14_per_cm2": {"Te": 1.81, "Ti": 5.44}, "method": "Learned potentials made this structure. NEP89 quenched the two films, and PET-MAD relaxed them, and then, with every mass set to 25 u, melted the middle of the stack at 5000 K, held it at 3200 K for 4.5 ps, cooled it to 1400 K in 9 ps and then to 100 K, and relaxed it. r²SCAN at 500 eV (PAW, Γ point, dipole correction) then relaxed it for up to 12 steps, towards 0.12 eV/Å. Atoms tagged 0 stayed where the potentials put them, and those tagged 2 moved as one body. The undoped stacks' and crystalline oxides' values were calculated beforehand in the DFT code, with the same PAW files. A threshold shift is the vacuum step of a blank, which is the same stack with a layer of HfO₂, less this stack's.", "check_against_measurements": "This method missed its check: for six elements, differences between mean shifts were 0.32 V off, where 0.25 was allowed and predicting no change gives 0.44. That supports a large change's direction, and not its size. The other quantities are unchecked. No measured shift was compared for Te. Measured with Ti alone, in other stacks: about +0.25 V for 1 nm of its oxide (Maeng et al., Applied Physics Letters 96, 082905, 2010).", "limits": "There is no silicon channel, gate metal or fixed charge, and the layer was put at the interface by hand. The potentials have no explicit long-range electrostatics. PET-MAD's energies favour large dipoles more than r²SCAN's do, so it probably exaggerates differences between layers. The slab's free faces can set its gap. The melt's height is fixed by an assumed volume for each oxide, which the added thickness mostly repeats.", "note": "This is one small glass. Its step scatters from glass to glass by 0.6 to 1.2 V, depending on the layer, so only the mean of many is a prediction. A state's shares are as the DFT code divides it among the atoms, and another division would give other shares.", "zero_of_the_shifts": "The blank only adds HfO₂ to HfO₂, which should shift nothing, yet its vacuum step lies 0.26 ± 0.05 V from that of the stack with no layer, for an unknown cause. So the zero of these shifts is unsure by about that much, and those from the blank were mostly more negative than the measured ones.", "threshold_shift_of_all_cells_V": {"mean": -0.373, "standard_error": 0.063, "cells": 126, "mean_from_the_stack_with_no_layer": -0.104}, "r2SCAN": {"vacuum_step_hafnia_less_silica_eV": -1.541, "slab_gap_eV": 3.262, "highest_filled_state_shares": {"Si": 0.01, "O": 0.88, "Hf": 0.01, "Te": 0.05, "Ti": 0.06}, "lowest_empty_state_shares": {"Si": 0.0, "O": 0.23, "Hf": 0.03, "Te": 0.08, "Ti": 0.65}, "threshold_shift_V": -0.48, "largest_force_left_eV_per_angstrom": 0.121, "dopants": {"Te": {"effective_coordination_number": 2.99, "oxygen_bond_angstrom": 1.895, "share_of_its_oxygens_on_Si": 0.17, "share_of_its_oxygens_on_Hf": 0.5}, "Ti": {"effective_coordination_number": 4.42, "oxygen_bond_angstrom": 1.872, "share_of_its_oxygens_on_Si": 0.21, "share_of_its_oxygens_on_Hf": 0.58}}, "Si_O_Si_bridges": 45, "oxygens_on_one_Si": 6, "O_O_bonds": 0}, "structure_from_the_learned_potentials": {"cell_angstrom": [10.5, 10.5, 29.0], "elements": "Si O O Si O O Si O O O O O O O O O O O Si Si O Si O O O O Si Si O O Si O O Si Si O Si O Si Si O O O O Si Si O O O O O O O Si Si O O O Si Si Si O O Si O O O Si O O O Si O Hf Hf O Hf O O O Hf O O Hf O O O O O O Hf Hf Hf O O O O Hf O Hf Hf O O Hf Hf O O Hf O Hf Hf O Hf O Hf O Hf O O O O O Hf O O Hf O O O Hf O O O O O O O O O O O Hf O Hf O O O O O O O O O O Te Te O O Ti Ti Ti Ti O O O O Ti Ti", "tags": "110110010111001001101111011001000100010100000111100100100011011010001010111222122112212221121211222211121221122221121111221122121121211221221112111111111111111111111111", "positions_angstrom": [[4.126, 10.084, 11.51], [3.459, 6.886, 9.543], [6.627, 9.704, 5.299], [9.622, 1.0, 11.003], [3.566, 3.901, 12.097], [6.718, 4.893, 7.493], [4.509, 2.993, 8.206], [5.882, 2.917, 9.042], [7.6, 8.615, 7.591], [10.234, 1.257, 12.508], [5.362, 5.678, 11.38], [7.046, 9.52, 9.918], [5.556, 5.339, 5.156], [1.045, 4.351, 5.817], [4.019, 10.086, 9.877], [8.348, 3.036, 8.156], [1.243, 9.675, 5.43], [7.497, 4.623, 10.111], [2.07, 3.509, 11.649], [0.204, 8.68, 6.207], [3.529, 8.573, 11.729], [7.19, 10.093, 11.425], [7.706, 5.771, 18.036], [7.199, 5.369, 14.686], [4.457, 6.346, 7.276], [8.019, 0.97, 11.184], [2.676, 7.51, 10.813], [7.862, 9.688, 6.376], [9.864, 2.401, 6.12], [1.166, 4.399, 10.561], [4.021, 10.445, 8.316], [7.293, 3.114, 5.708], [2.915, 6.08, 5.183], [0.843, 3.001, 9.74], [3.371, 5.82, 8.338], [4.822, 3.277, 6.627], [7.117, 3.914, 8.737], [10.282, 10.245, 10.193], [1.555, 5.878, 6.072], [6.896, 5.94, 10.846], [3.652, 4.265, 8.756], [3.831, 10.454, 5.195], [1.917, 5.953, 7.654], [3.85, 1.557, 8.405], [6.113, 4.17, 6.154], [10.226, 2.716, 13.226], [6.752, 6.995, 9.608], [7.838, 6.382, 12.038], [5.667, 10.308, 11.935], [1.891, 1.73, 6.048], [5.171, 9.845, 7.334], [2.019, 2.21, 10.623], [8.015, 0.734, 6.865], [0.844, 2.901, 6.553], [4.054, 5.435, 12.268], [9.223, 9.119, 5.698], [2.683, 10.059, 7.48], [0.941, 3.118, 8.166], [0.049, 8.814, 9.441], [7.65, 8.247, 9.155], [2.395, 0.167, 5.994], [1.275, 8.105, 10.263], [8.054, 9.193, 12.418], [8.362, 2.306, 6.686], [3.344, 0.524, 12.599], [4.749, 7.971, 5.277], [0.517, 7.113, 5.815], [4.431, 6.442, 5.661], [9.195, 7.942, 9.583], [0.293, 8.938, 7.814], [9.948, 2.328, 10.141], [5.069, 9.499, 5.735], [2.322, 3.82, 19.998], [6.74, 1.905, 19.772], [0.995, 9.235, 19.712], [3.683, 9.091, 22.024], [4.801, 7.343, 22.313], [6.166, 0.34, 23.786], [2.245, 7.494, 19.504], [3.682, 5.596, 22.025], [4.798, 0.342, 22.311], [2.407, 0.333, 20.042], [2.756, 2.082, 18.175], [7.464, 9.085, 23.414], [3.683, 2.094, 22.023], [2.655, 5.378, 18.14], [8.934, 5.589, 22.025], [6.21, 2.086, 21.827], [8.608, 0.336, 23.836], [6.772, 2.526, 14.375], [6.381, 5.249, 16.507], [2.216, 9.09, 23.418], [1.203, 5.604, 19.649], [3.359, 3.844, 23.837], [8.974, 3.672, 12.879], [5.048, 3.82, 20.153], [8.608, 3.834, 23.835], [4.798, 3.844, 22.311], [8.613, 7.338, 23.842], [7.461, 2.085, 23.412], [3.8, 0.364, 18.626], [5.399, 1.822, 18.234], [2.011, 9.805, 17.818], [2.213, 2.092, 23.413], [3.776, 7.17, 18.185], [0.917, 3.842, 23.787], [8.935, 9.085, 22.024], [6.128, 1.913, 16.167], [10.159, 5.757, 18.318], [10.052, 7.337, 22.317], [10.048, 3.837, 22.312], [0.964, 9.081, 21.834], [7.463, 5.586, 23.414], [10.381, 0.43, 20.103], [6.328, 8.944, 19.655], [3.365, 7.344, 23.844], [1.185, 2.153, 19.691], [6.151, 8.044, 14.05], [7.648, 7.272, 20.114], [5.122, 0.289, 20.205], [6.212, 9.084, 21.83], [6.171, 7.338, 23.787], [3.865, 3.786, 18.503], [10.278, 3.809, 20.133], [6.167, 3.84, 23.785], [2.213, 5.592, 23.417], [2.254, 9.703, 14.946], [0.96, 2.086, 21.829], [7.559, 3.867, 19.828], [8.999, 3.93, 18.381], [6.211, 5.587, 21.829], [10.188, 0.454, 16.752], [0.961, 5.586, 21.831], [10.29, 7.387, 20.224], [10.073, 8.844, 18.235], [3.359, 0.343, 23.836], [8.932, 2.085, 22.021], [2.538, 7.572, 16.546], [0.922, 7.337, 23.792], [0.917, 0.342, 23.787], [7.596, 0.05, 19.711], [6.449, 5.593, 19.814], [1.972, 1.861, 15.276], [10.049, 0.336, 22.312], [9.221, 7.595, 14.514], [5.085, 3.719, 16.577], [0.296, 2.948, 17.79], [2.702, 6.281, 11.889], [5.151, 5.576, 18.278], [4.737, 9.059, 18.247], [1.199, 3.35, 13.004], [9.888, 2.676, 14.867], [8.419, 1.932, 18.53], [5.034, 7.273, 20.132], [1.183, 8.879, 16.325], [4.46, 7.577, 14.583], [7.842, 3.632, 16.523], [7.395, 0.43, 16.691], [8.973, 7.334, 18.763], [8.033, 3.752, 14.487], [0.44, 1.974, 16.246], [8.582, 10.498, 17.938], [5.04, 6.882, 16.252], [7.676, 8.671, 18.086], [4.585, 0.837, 15.487], [4.372, 5.791, 13.842], [3.109, 0.722, 14.446], [7.951, 7.626, 13.439]]}, "structure_after_r2SCAN": {"cell_angstrom": [10.5, 10.5, 29.0], "elements": "Si O O Si O O Si O O O O O O O O O O O Si Si O Si O O O O Si Si O O Si O O Si Si O Si O Si Si O O O O Si Si O O O O O O O Si Si O O O Si Si Si O O Si O O O Si O O O Si O Hf Hf O Hf O O O Hf O O Hf O O O O O O Hf Hf Hf O O O O Hf O Hf Hf O O Hf Hf O O Hf O Hf Hf O Hf O Hf O Hf O O O O O Hf O O Hf O O O Hf O O O O O O O O O O O Hf O Hf O O O O O O O O O O Te Te O O Ti Ti Ti Ti O O O O Ti Ti", "tags": "110110010111001001101111011001000100010100000111100100100011011010001010111222122112212221121211222211121221122221121111221122121121211221221112111111111111111111111111", "positions_angstrom": [[4.118, 9.967, 11.475], [3.463, 6.876, 9.537], [6.627, 9.704, 5.299], [9.607, 0.897, 10.948], [3.501, 3.816, 12.126], [6.718, 4.893, 7.493], [4.509, 2.993, 8.206], [5.88, 2.924, 9.045], [7.6, 8.615, 7.591], [10.319, 1.009, 12.42], [5.306, 5.58, 11.309], [7.106, 9.454, 9.962], [5.556, 5.339, 5.156], [1.045, 4.351, 5.817], [4.025, 10.034, 9.858], [8.348, 3.036, 8.156], [1.243, 9.675, 5.43], [7.513, 4.616, 10.111], [2.012, 3.375, 11.696], [0.204, 8.68, 6.207], [3.572, 8.449, 11.702], [7.178, 10.058, 11.453], [7.389, 4.907, 17.844], [6.87, 4.482, 14.508], [4.457, 6.346, 7.276], [8.009, 0.926, 11.209], [2.653, 7.435, 10.808], [7.862, 9.688, 6.376], [9.864, 2.401, 6.12], [1.102, 4.291, 10.635], [4.021, 10.445, 8.316], [7.293, 3.114, 5.708], [2.915, 6.08, 5.183], [0.83, 2.932, 9.738], [3.371, 5.82, 8.338], [4.822, 3.277, 6.627], [7.117, 3.914, 8.737], [10.196, 10.136, 10.128], [1.555, 5.878, 6.072], [6.836, 5.902, 10.82], [3.652, 4.265, 8.756], [3.831, 10.454, 5.195], [1.917, 5.953, 7.654], [3.85, 1.557, 8.405], [6.113, 4.17, 6.154], [10.218, 2.412, 13.231], [6.706, 6.971, 9.597], [7.753, 6.365, 12.035], [5.641, 10.211, 11.944], [1.891, 1.73, 6.048], [5.171, 9.845, 7.334], [2.002, 2.121, 10.612], [8.015, 0.734, 6.865], [0.844, 2.901, 6.553], [4.006, 5.351, 12.219], [9.223, 9.119, 5.698], [2.683, 10.059, 7.48], [0.941, 3.118, 8.166], [0.03, 8.718, 9.415], [7.653, 8.192, 9.141], [2.395, 0.167, 5.994], [1.257, 8.051, 10.268], [8.024, 9.187, 12.5], [8.362, 2.306, 6.686], [3.232, 0.334, 12.535], [4.749, 7.971, 5.277], [0.517, 7.113, 5.815], [4.431, 6.442, 5.661], [9.193, 7.81, 9.534], [0.293, 8.938, 7.814], [9.938, 2.22, 10.093], [5.069, 9.499, 5.735], [2.018, 2.966, 19.754], [6.414, 1.056, 19.548], [0.689, 8.386, 19.452], [3.379, 8.225, 21.791], [4.496, 6.477, 22.08], [5.861, -0.526, 23.552], [1.925, 6.657, 19.226], [3.378, 4.73, 21.791], [4.494, -0.524, 22.077], [2.103, -0.538, 19.782], [2.424, 1.22, 17.928], [7.16, 8.219, 23.18], [3.379, 1.228, 21.789], [2.329, 4.543, 17.898], [8.629, 4.723, 21.792], [5.906, 1.22, 21.594], [8.304, -0.53, 23.602], [6.616, 1.623, 14.163], [6.064, 4.379, 16.307], [1.911, 8.224, 23.184], [0.879, 4.75, 19.405], [3.055, 2.977, 23.604], [8.895, 3.254, 12.862], [4.737, 2.944, 19.922], [8.304, 2.968, 23.601], [4.494, 2.978, 22.077], [8.309, 6.471, 23.608], [7.156, 1.219, 23.178], [3.498, -0.486, 18.365], [5.089, 1.001, 17.999], [1.71, 8.956, 17.526], [1.908, 1.226, 23.18], [3.495, 6.301, 17.971], [0.612, 2.976, 23.553], [8.631, 8.219, 21.791], [5.854, 1.079, 15.934], [9.847, 4.9, 18.076], [9.748, 6.471, 22.083], [9.744, 2.971, 22.078], [0.66, 8.214, 21.6], [7.159, 4.72, 23.18], [10.077, -0.414, 19.864], [6.013, 8.102, 19.423], [3.06, 6.478, 23.61], [0.883, 1.281, 19.475], [6.52, 7.554, 14.421], [7.331, 6.421, 19.904], [4.81, -0.556, 19.963], [5.907, 8.217, 21.596], [5.867, 6.471, 23.554], [3.53, 2.922, 18.278], [9.97, 2.967, 19.923], [5.862, 2.974, 23.552], [1.908, 4.726, 23.183], [1.919, 8.93, 14.616], [0.656, 1.22, 21.596], [7.248, 3.013, 19.632], [8.68, 3.075, 18.197], [5.907, 4.721, 21.595], [9.838, -0.344, 16.502], [0.657, 4.72, 21.598], [9.99, 6.51, 19.986], [9.705, 8.037, 18.055], [3.055, -0.523, 23.602], [8.628, 1.218, 21.788], [2.49, 6.808, 16.192], [0.617, 6.47, 23.559], [0.613, -0.524, 23.553], [7.284, -0.806, 19.487], [6.129, 4.728, 19.586], [1.72, 1.144, 15.113], [9.745, -0.53, 22.078], [9.552, 7.393, 14.269], [4.76, 2.862, 16.284], [-0.011, 2.091, 17.644], [2.652, 6.189, 11.85], [4.811, 4.659, 18.054], [4.426, 8.22, 18.027], [1.146, 3.154, 13.058], [9.749, 2.147, 14.812], [8.107, 1.08, 18.332], [4.718, 6.402, 19.877], [1.004, 7.972, 15.988], [4.726, 7.315, 14.744], [7.501, 2.767, 16.359], [7.07, -0.428, 16.494], [8.644, 6.494, 18.555], [7.788, 2.95, 14.336], [0.176, 1.149, 16.106], [8.276, 9.648, 17.735], [5.03, 6.22, 16.237], [7.332, 7.802, 17.86], [4.271, -0.046, 15.393], [4.384, 5.719, 13.766], [2.82, 0.01, 14.306], [8.121, 7.568, 13.384]]}, "run_times": ["melt and quench of 2 cells with the learned potential PET-MAD, 64 runs (168 atoms): 2,744 to 5,994 s each on 4 vCPUs (AMD EPYC, Intel Xeon).", "r²SCAN relaxation, 128 runs (168 atoms): 97 to 1,153 s each on 16 vCPUs (AMD EPYC, Intel Xeon).", "HSE06 single point, 4 runs (168 atoms): 422 to 689 s each on 16 vCPUs (AMD EPYC, Intel Xeon)."]}